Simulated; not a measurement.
{"formula": "Rb2Pt3S4", "space_group": "Fmmm", "property": "orbital make-up of the electronic states", "method": {"name": "r²SCAN+rVV10, with Löwdin's projections of the states", "program": "our DFT code", "known_error": "In our tests on 61 crystals, our DFT code and VASP agreed within 0.05 eV on a centre and 1 point on a share nine times in ten, but another choice of orbitals often changes a share by 10 to 60% of itself, and typically moves a centre by 0.1 eV, or by 0.3 for an early metal's d and 0.7 for a metal's p."}, "notes": ["Our DFT code projects the states on free atoms' orbitals, made orthogonal by Löwdin's method, and our own script averages over energy, so counts and shares are approximate.", "A shell's centre is the mean energy of the middle 80% of its filled states, over all its element's atoms, and its marks are the means around their 10% and 90% points. Its count includes its share of the bonds, so a formally empty shell has one too.", "Energies are from the valence-band top, and states are counted down to −12 eV, or −17 for Rb 4p and S 3p. A shell may have gaps between its marks, so its centre is a mean and needn't be a level. Weight in a distant band can pull a mark far out, and the centre too.", "The shares of the highest filled and the lowest empty state are means over any states that are degenerate with them. Those within 0.3 eV can differ, since a flatter band nearby can outweigh that state.", "The rest of the states lies in shells that aren't named, such as most elements' outer s, or in no orbital, as between the atoms. Most metals' empty p shells aren't projected on, so their neighbours' counts and shares take in part of that weight.", "These states are calculated without spin–orbit coupling, which would split Pt 5d and Rb 4p.", "The remaining notes are on the crystal's structure and ground state.", "The gap in r²SCAN+rVV10 is typically 20 to 30% too narrow, by our tests."], "structure": {"cell": {"a": 6.344, "b": 10.894, "c": 12.715}, "sites": [["Rb", "8i", 0, 0, 0.3479], ["Pt", "4a", 0, 0, 0], ["Pt", "8e", 0.25, 0.25, 0], ["S", "16m", 0, 0.1671, 0.1172]], "relaxed_in": "r²SCAN+rVV10", "starting_structure": "a measured one from the Crystallography Open Database"}, "values": {"filled_shells": {"Rb 4p": {"electrons_per_atom": 6.0, "centre_eV": -11.51, "lower_mark_eV": -11.7, "upper_mark_eV": -11.4}, "Pt 5d": {"electrons_per_atom": 8.7, "centre_eV": -2.85, "lower_mark_eV": -5.7, "upper_mark_eV": -0.7}, "S 3p": {"electrons_per_atom": 4.6, "centre_eV": -3.83, "lower_mark_eV": -6.2, "upper_mark_eV": -0.9}}, "shares_within_0.3_eV_of_the_valence_band_top_percent": {"Pt 5d": 63, "S 3p": 30, "the rest": 8}, "shares_within_0.3_eV_of_the_conduction_band_bottom_percent": {"S 3p": 43, "Pt 5d": 36, "the rest": 21}, "shares_of_the_highest_filled_state_percent": {"S 3p": 53, "Pt 5d": 46, "the rest": 1}, "shares_of_the_lowest_empty_state_percent": {"S 3p": 38, "Pt 5d": 35, "the rest": 27}}, "ground_state": {"method": "r²SCAN+rVV10", "program": "our DFT code", "energy_above_hull_meV_per_atom": 16, "magnetic_order": "none"}, "notes_on_the_results": {"notes": ["The highest energy at which Rb 4p holds most of the states is −11.31 eV, and the next band begins 4.20 eV above that."]}, "run_times": {"this_property": ["Our DFT code, r²SCAN+rVV10 single point with density of states (9 atoms, 5×5×5 k-mesh, 11×11×11 k-mesh for the density of states): 18 s on 16 vCPUs (AMD EPYC)."]}}